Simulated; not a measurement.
{"series": "Ions by the loss of Br from SiClBr2X, in the gas", "what_changes": "the ligand X", "about": "These values are gathered from the members' own records, and the series may have further members that aren't given here. A pair of members is compared in the methods that have both. The methods disagree on it if two put it in opposite orders, each by more than any stated margin, and it's otherwise too close to tell if one is within that margin. Signs are counted likewise. A percentage is null where the mean size is within the margin. Agreement between methods doesn't show that they're right.", "quantities": [{"quantity": "the threshold at 0 K of dissociative attachment, with the electron on what is lost, in eV", "methods_and_checks": ["A threshold is the least energy that an electron has to bring for the parts at rest, with no barrier or resonance calculated, and a negative one means that the step gives out energy. Single points in PySCF, in a triple-zeta basis with diffuse functions (quadruple zeta for CCSD(T)), on ωB97X-D3(BJ) structures, with a shared spin–orbit shift and, unless the value is vertical, zero-point energy. A member may never have been made. Each ion has the lowest form that any start reached. Other isomers weren't searched for, and may lie lower. Thresholds of attachment aren't checked against measurements."], "members": [{"member": "e⁻ + SiHClBr2 → SiHClBr + Br⁻ (X = H)", "ωB97M-V": 0.68, "PBE0-D3(BJ)": 0.59, "r²SCAN-D4": 0.51, "B2GP-PLYP-D3(BJ)": 0.64, "CCSD(T)": 0.65}, {"member": "e⁻ + SiFClBr2 → SiFClBr + Br⁻ (X = F)", "ωB97M-V": 0.74, "PBE0-D3(BJ)": 0.64, "r²SCAN-D4": 0.56, "B2GP-PLYP-D3(BJ)": 0.69, "CCSD(T)": 0.72}, {"member": "e⁻ + SiClBr2I → SiClBrI + Br⁻ (X = I)", "ωB97M-V": 0.51, "PBE0-D3(BJ)": 0.41, "r²SCAN-D4": 0.31, "B2GP-PLYP-D3(BJ)": 0.46, "CCSD(T)": 0.47}], "agreement": {"margin": 0.05, "all methods": {"on_each_member's_sign": {"agree": 3, "disagree": 0}, "on_each_pair's_order": {"agree": 2, "disagree": 0, "too_close_to_tell": 1}}, "PBE0-D3(BJ) against ωB97M-V": {"on_each_member's_sign": {"agree": 3, "disagree": 0}, "on_each_pair's_order": {"agree": 2, "disagree": 0, "too_close_to_tell": 1}, "mean_difference": -0.0967, "mean_absolute_difference_as_percent_of_the_mean_size": 15.0, "mean_absolute_difference_in_changes_between_members_as_percent_of_their_mean_size": 4.3}, "r²SCAN-D4 against ωB97M-V": {"on_each_member's_sign": {"agree": 3, "disagree": 0}, "on_each_pair's_order": {"agree": 2, "disagree": 0, "too_close_to_tell": 1}, "mean_difference": -0.183, "mean_absolute_difference_as_percent_of_the_mean_size": 28.5, "mean_absolute_difference_in_changes_between_members_as_percent_of_their_mean_size": 13.0}, "B2GP-PLYP-D3(BJ) against ωB97M-V": {"on_each_member's_sign": {"agree": 3, "disagree": 0}, "on_each_pair's_order": {"agree": 2, "disagree": 0, "too_close_to_tell": 1}, "mean_difference": -0.0467, "mean_absolute_difference_as_percent_of_the_mean_size": 7.3, "mean_absolute_difference_in_changes_between_members_as_percent_of_their_mean_size": 4.3}, "CCSD(T) against ωB97M-V": {"on_each_member's_sign": {"agree": 3, "disagree": 0}, "on_each_pair's_order": {"agree": 3, "disagree": 0}, "mean_difference": -0.03, "mean_absolute_difference_as_percent_of_the_mean_size": 4.7, "mean_absolute_difference_in_changes_between_members_as_percent_of_their_mean_size": 8.7}}}, {"quantity": "the threshold at 0 K of dissociative ionisation, in eV", "methods_and_checks": ["A threshold is the least energy that an electron has to bring for the parts at rest, with no barrier or resonance calculated, and a negative one means that the step gives out energy. Single points in PySCF, in a triple-zeta basis with diffuse functions (quadruple zeta for CCSD(T)), on ωB97X-D3(BJ) structures, with a shared spin–orbit shift and, unless the value is vertical, zero-point energy. A member may never have been made. Each ion has the lowest form that any start reached. Other isomers weren't searched for, and may lie lower. The check that follows covers only the members that are marked as within it. On 16 measured thresholds of dissociative ionisation (of halomethanes, three hydrides and three carbonyls), ωB97M-V is off by a mean of 0.25 eV (2.1%), which passes the limit of 3% that was set beforehand, as do its trends."], "members": [{"member": "e⁻ + SiHClBr2 → SiHClBr⁺ + Br + 2 e⁻ (X = H)", "ωB97M-V": 11.52, "PBE0-D3(BJ)": 11.65, "r²SCAN-D4": 11.67, "B2GP-PLYP-D3(BJ)": 11.55, "CCSD(T)": 11.6}, {"member": "e⁻ + SiFClBr2 → SiFClBr⁺ + Br + 2 e⁻ (X = F)", "ωB97M-V": 11.91, "PBE0-D3(BJ)": 12.02, "r²SCAN-D4": 12.04, "B2GP-PLYP-D3(BJ)": 11.93, "CCSD(T)": 11.97}, {"member": "e⁻ + SiClBr2I → SiClBrI⁺ + Br + 2 e⁻ (X = I)", "ωB97M-V": 11.21, "PBE0-D3(BJ)": 11.28, "r²SCAN-D4": 11.27, "B2GP-PLYP-D3(BJ)": 11.18, "CCSD(T)": 11.22}], "agreement": {"margin": 0.05, "all methods": {"on_each_member's_sign": {"agree": 3, "disagree": 0}, "on_each_pair's_order": {"agree": 3, "disagree": 0}}, "PBE0-D3(BJ) against ωB97M-V": {"on_each_member's_sign": {"agree": 3, "disagree": 0}, "on_each_pair's_order": {"agree": 3, "disagree": 0}, "mean_difference": 0.103, "mean_absolute_difference_as_percent_of_the_mean_size": 0.9, "mean_absolute_difference_in_changes_between_members_as_percent_of_their_mean_size": 8.6}, "r²SCAN-D4 against ωB97M-V": {"on_each_member's_sign": {"agree": 3, "disagree": 0}, "on_each_pair's_order": {"agree": 3, "disagree": 0}, "mean_difference": 0.113, "mean_absolute_difference_as_percent_of_the_mean_size": 1.0, "mean_absolute_difference_in_changes_between_members_as_percent_of_their_mean_size": 12.9}, "B2GP-PLYP-D3(BJ) against ωB97M-V": {"on_each_member's_sign": {"agree": 3, "disagree": 0}, "on_each_pair's_order": {"agree": 3, "disagree": 0}, "mean_difference": 0.00667, "mean_absolute_difference_as_percent_of_the_mean_size": 0.2, "mean_absolute_difference_in_changes_between_members_as_percent_of_their_mean_size": 8.6}, "CCSD(T) against ωB97M-V": {"on_each_member's_sign": {"agree": 3, "disagree": 0}, "on_each_pair's_order": {"agree": 3, "disagree": 0}, "mean_difference": 0.05, "mean_absolute_difference_as_percent_of_the_mean_size": 0.4, "mean_absolute_difference_in_changes_between_members_as_percent_of_their_mean_size": 10.0}}}, {"quantity": "the threshold at 0 K of dissociative attachment, with the electron on what remains, in eV", "methods_and_checks": ["A threshold is the least energy that an electron has to bring for the parts at rest, with no barrier or resonance calculated, and a negative one means that the step gives out energy. Single points in PySCF, in a triple-zeta basis with diffuse functions (quadruple zeta for CCSD(T)), on ωB97X-D3(BJ) structures, with a shared spin–orbit shift and, unless the value is vertical, zero-point energy. A member may never have been made. Each ion has the lowest form that any start reached. Other isomers weren't searched for, and may lie lower. Thresholds of attachment aren't checked against measurements."], "members": [{"member": "e⁻ + SiHClBr2 → SiHClBr⁻ + Br (X = H)", "ωB97M-V": 1.37, "PBE0-D3(BJ)": 1.51, "r²SCAN-D4": 1.59, "B2GP-PLYP-D3(BJ)": 1.51, "CCSD(T)": 1.44}, {"member": "e⁻ + SiFClBr2 → SiFClBr⁻ + Br (X = F)", "ωB97M-V": 0.97, "PBE0-D3(BJ)": 1.13, "r²SCAN-D4": 1.22, "B2GP-PLYP-D3(BJ)": 1.11, "CCSD(T)": 1.09}, {"member": "e⁻ + SiClBr2I → SiClBrI⁻ + Br (X = I)", "ωB97M-V": 0.52, "PBE0-D3(BJ)": 0.67, "r²SCAN-D4": 0.73, "B2GP-PLYP-D3(BJ)": 0.66, "CCSD(T)": 0.6}], "agreement": {"margin": 0.05, "all methods": {"on_each_member's_sign": {"agree": 3, "disagree": 0}, "on_each_pair's_order": {"agree": 3, "disagree": 0}}, "PBE0-D3(BJ) against ωB97M-V": {"on_each_member's_sign": {"agree": 3, "disagree": 0}, "on_each_pair's_order": {"agree": 3, "disagree": 0}, "mean_difference": 0.15, "mean_absolute_difference_as_percent_of_the_mean_size": 15.7, "mean_absolute_difference_in_changes_between_members_as_percent_of_their_mean_size": 2.4}, "r²SCAN-D4 against ωB97M-V": {"on_each_member's_sign": {"agree": 3, "disagree": 0}, "on_each_pair's_order": {"agree": 3, "disagree": 0}, "mean_difference": 0.227, "mean_absolute_difference_as_percent_of_the_mean_size": 23.8, "mean_absolute_difference_in_changes_between_members_as_percent_of_their_mean_size": 4.7}, "B2GP-PLYP-D3(BJ) against ωB97M-V": {"on_each_member's_sign": {"agree": 3, "disagree": 0}, "on_each_pair's_order": {"agree": 3, "disagree": 0}, "mean_difference": 0.14, "mean_absolute_difference_as_percent_of_the_mean_size": 14.7, "mean_absolute_difference_in_changes_between_members_as_percent_of_their_mean_size": 0.0}, "CCSD(T) against ωB97M-V": {"on_each_member's_sign": {"agree": 3, "disagree": 0}, "on_each_pair's_order": {"agree": 3, "disagree": 0}, "mean_difference": 0.09, "mean_absolute_difference_as_percent_of_the_mean_size": 9.4, "mean_absolute_difference_in_changes_between_members_as_percent_of_their_mean_size": 5.9}}}]}